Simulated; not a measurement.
{"formula": "NaUO2Cl2", "space_group": "Amm2", "property": "magnetic ground state among collinear orders", "method": {"name": "r²SCAN+U (U = 1 eV on uranium)", "program": "dft", "known_error": "On oxides and halides of Ce and uranium we have tested it on only two measured magnets, which are too few to give its error."}, "notes": ["The moments are spins alone, and a site's is that within a sphere whose radius is about 0.4 of its atom's shortest bond.", "The values with spin–orbit coupling rest on a further run, with no atom moved and the spins started along c. All the others leave it out. A small change in an actinide's spin doesn't show that the coupling matters little.", "The moments on uranium are the spins alone, without the orbital moment, which opposes the spin and is usually as large or larger. The real moments on uranium, and their order, may be quite different, or they may vanish.", "In our tests on UO₂, CeO₂ and CeF₃, the gap in r²SCAN+U was about 1 to 3 eV too narrow (against the measured gaps in Chen and Kaltsoyannis, J. Phys. Chem. C 126, 11426, 2022; Lukens et al., Chemical Science, 2023; and Itoh et al., Journal of Luminescence, 2009).", "With spin–orbit coupling a gap in r²SCAN+U is usually too narrow, so it needn't be nearer the real one than the gap without."], "caution": "Some of these results are doubtful; see the notes after them.", "values": {"magnetic_order": "antiferromagnetic", "kind_of_order_is_decided_in_this_method": true, "net_moment_μB_per_formula_unit": 0.0, "site_moments_μB": {"U": [0.91, -0.91]}, "with_spin_orbit": {"sizes_of_spin_moments_μB": {"U": 0.84}}, "without_it_on_the_same_k_points": {"sizes_of_spin_moments_μB": {"U": 0.91}}, "list_of_orders": [{"order": "the ground state's order (spins opposed in all of the U–U pairs at 4.12 Å, all at 4.14 Å and half at 8.62 Å)", "energy_meV_per_magnetic_atom": -17.2}, {"order": "spins opposed in all of the U–U pairs at 4.12 Å, none at 4.14 Å and none at 8.62 Å", "energy_meV_per_magnetic_atom": -8.7}, {"order": "spins opposed in all of the U–U pairs at 4.12 Å, none at 4.14 Å and all at 8.62 Å", "energy_meV_per_magnetic_atom": -8.6}, {"order": "spins opposed in none of the U–U pairs at 4.12 Å, all at 4.14 Å and half at 8.62 Å", "energy_meV_per_magnetic_atom": -8.5}, {"order": "parallel spins", "energy_meV_per_magnetic_atom": 0}]}, "structure": {"cell": {"a": 4.118, "b": 4.137, "c": 16.742}, "sites": [["Na", "2a", 0, 0, 0], ["U", "2b", 0.5, 0, 0.2736], ["O", "2a", 0, 0, 0.2774], ["O", "2b", 0.5, 0, 0.7781], ["Cl", "2b", 0.5, 0, 0.1126], ["Cl", "2b", 0.5, 0, 0.4389]], "relaxed_in": "r²SCAN+U (U = 1 eV on uranium)", "starting_structure": "a calculated one, made by putting other elements into a structure from the Materials Project or the Crystallography Open Database and relaxing it with the learned potential PET-OMat"}, "ground_state": {"method": "r²SCAN+U", "program": "dft", "energy_above_hull_meV_per_atom": 32}, "notes_on_the_results": {"notes": ["By their coarse meshes of k-points, the list's energies can be several meV off.", "Spins are opposed in all of the U–U pairs at 4.12 Å and in all at 4.14 Å. The spins form alternating (111) layers, 2.9 Å apart. The pairs that O bridges at over 140° are U–O–U at 4.12 Å (176°) and 4.14 Å (176°), all opposed.", "This is the lowest state found from seven collinear starts. The list's distances and energies, per U, are from rougher runs with fewer k-points, on the structure relaxed from parallel spins. With the full k-points, and relaxed only where that promised a gain, this state lies 17.3 meV per U below parallel spins. Relaxing this order promised next to no gain, so its structure is the one to which the parallel start relaxed. The list leaves out further states, from 0.0 up.", "The electrons with a U may settle in several states, and this is the lowest that a search found in this cell."]}}